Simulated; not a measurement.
{"formula": "YVO3", "space_group": "P6_3cm", "property": "refractive index and optical absorption", "method": {"name": "r²SCAN+U by independent particles, moved to HSE06's gap, without excitons, local fields, phonons or spin–orbit coupling", "program": "dft", "known_error": "We have no test on magnets, and in our tests on 54 other crystals with direct gaps over 1.2 eV, it missed the refractive index measured below the gap by 3% on average."}, "notes": ["HSE06 can hold up moments and open a false gap in a compound that is really a metal, as many with one d electron or a mixed valence are.", "The onsets share the error of HSE06's gap. In our tests on seven magnetic oxides of Ti or V, HSE06's gap was 0.9 to 2.2 eV wider than the measured one.", "The remaining notes are on the crystal's structure and ground state.", "In our tests on oxides, the gap in r²SCAN with a U missed measured ones by 0.5 eV on average, and was about as often too wide as too narrow.", "r²SCAN+U can choose the wrong magnetic order, or give one to a crystal that really has none."], "caution": "Some of these results are doubtful; see the notes after them.", "values": {"refractive_index_at_long_wavelengths": 2.1, "electronic_permittivity": 4.41, "refractive_index_at_589_nm": 2.23, "refractive_index_at_589_nm_by_polarisation": {"across c": 2.29, "along c": 2.12}, "birefringence_at_long_wavelengths": 0.06, "birefringence_at_589_nm": 0.175, "abbe_number": null, "onset_of_direct_absorption_at_1_per_μm_eV": 2.35, "onset_above_band_gap_eV": 0.04, "onset_of_direct_absorption_at_10_per_μm_eV": 3.01, "direct_absorption_at_589_nm_per_μm": 0, "efficiency_of_an_ideal_solar_cell_0.5_μm_thick_by_direct_absorption_percent": 14.7}, "structure": {"cell": {"a": 6.054, "c": 11.922}, "sites": [["Y", "2a", 0, 0, 0], ["Y", "4b", "1/3", "2/3", 0.0455], ["V", "6c", 0.3353, 0, 0.2768], ["O", "2a", 0, 0, 0.2927], ["O", "4b", "1/3", "2/3", 0.2497], ["O", "6c", 0.3048, 0, 0.1071], ["O", "6c", 0.3624, 0, 0.4343]], "relaxed_in": "r²SCAN+U (U = 1 eV on V)", "starting_structure": "a calculated one from the Alexandria database"}, "ground_state": {"method": "r²SCAN+U", "program": "dft", "energy_above_hull_meV_per_atom": 112, "magnetic_order": "antiferromagnetic", "kind_of_order_is_decided_in_this_method": false}, "notes_on_the_results": {"notes": ["Every transition is moved up by 1.18 eV, which makes the least direct gap 2.34 eV, as in HSE06. The band gap in HSE06 is 2.31 eV, and without phonons nothing is absorbed between the two.", "The transition across r²SCAN+U's least direct gap, at Γ, is weak: its Kane energy 2|p|²/m is 0.03 eV, as a mean over polarisations (0.04 across c and 0.00 along c). Several states lie at each end, and the Kane energy is summed over those at one end. No transition at that point up to 3.0 eV higher has a mean Kane energy of 1 eV.", "Some polarisation reaches 1 per μm at 2.34 eV, and at 2.83 eV all of them do, a spread of 0.49 eV. By axis, it is first reached at 2.34 eV across c and 2.83 eV along c.", "Up to 9 eV, the mean ε₂, smoothed by 0.1 eV, has peaks of 2.8 at 3.2 eV, 0.93 at 4.2 eV and 1.8 at 5.4 eV.", "The mean index rises by 0.1183 from 656 to 486 nm, for an Abbe number of 10.4, which doesn't count, since the crystal absorbs at or near those wavelengths.", "Sunlight (AM1.5G) offers 8.8 mA/cm² above the band gap of 2.31 eV, of which a film 500 nm thick on a mirror, with no reflection at its front, absorbs 8.0. With only the radiative loss of a perfect absorber with that gap, a film's efficiency would be 14.7%. That is as uncertain as the absorption near the edge.", "The shift exceeds the gap that it corrects, so the strength of the absorption near the edge is uncertain. Where that absorption is strong, the index is uncertain too, even at long wavelengths. In a magnet one shift for all transitions is crude, and those within an ion's own shell, which colour many such crystals, are missing. Its magnetic order, with its orbitals, has less symmetry than the given structure, and so adds to any difference between polarisations. Domains, or warmth, would average that part out.", "The order of its spins splits polarisations that the given structure makes alike, so the spread of the onsets is unsure, and the birefringence may owe something to that order.", "The remaining notes are on the crystal's structure and ground state.", "The crystal lies 112 meV per atom above another structure of this formula, a measured one (COD 1531189) in space group Pnma.", "The magnetic order is undecided, since the lowest states are too close to rank with confidence.", "The gap depends on the order: in r²SCAN+U and on the same k-points, another state, with a net moment of 0.7 μB per formula unit, has a gap that is 0.09 eV narrower.", "In its magnetic order, a distortion shifts atoms by up to 0.02 Å, which is averaged out in the structure that is given."]}, "run_times": {"this_property": ["HSE06 single point with band energies (30 atoms, 24 k-points, bands at 2 k-points, spin-polarised): 2.6 min on 16 vCPUs (AMD EPYC).", "r²SCAN+U single point with independent-particle optics (30 atoms, 144 k-points, 270 bands, k·p interpolation between the k-points, spin-polarised): 4.8 min on 16 vCPUs (AMD EPYC).", "r²SCAN+U single point with independent-particle optics (30 atoms, 144 k-points, 1 k-point for the optics, 98 empty bands, spin-polarised): 4.8 min on 16 vCPUs (AMD EPYC).", "Together these used 3.2 vCPU-hours."]}}